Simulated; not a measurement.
{"formula": "Sr2HfIrO6", "space_group": "C2/m", "property": "electronic permittivity and Born charges", "method": {"name": "HSE06 perturbation theory, with the ions held, on the structure from r²SCAN, in its magnetic order", "program": "dft", "known_error": "In our tests of HSE06 on 15 magnetic insulators, beside four in which it gave no value or didn't finish, the electronic permittivity was typically 6% from the measured one, and no crystal's mean error was much over 10%, except in two compounds of Eu, whose values were 20 and 51% too high, but no tested crystal had a moment on a 4d or 5d metal."}, "notes": ["HSE06, or a U, can also open a gap in a crystal that is really a metal, and an insulator's response then doesn't apply to it.", "The indices and the reflectance, at normal incidence, hold well below the gap and above the vibrations, and the polarisability is by Clausius and Mossotti's relation. A single permittivity is a mean over directions, and the single index and the reflectance follow from the mean electronic permittivity. The principal indices are listed lowest first, and the birefringence is their spread.", "Tensors have x along a and y in the plane of a and b, and a Born tensor is that of the atom at its site's listed position, with a row for each direction of the field. An element's sites are numbered in the structure's order.", "The structure's stability wasn't tested in HSE06.", "The remaining notes are on the crystal's structure and ground state.", "Without a U, r²SCAN can turn an insulating oxide or halide with moments into a metal.", "The magnetic orders were compared without spin–orbit coupling, which is strong on Ir, and can change which is lowest.", "r²SCAN can give a metal moments that are too large, or that the real one lacks, and can choose the wrong order."], "caution": "Some of these results are doubtful; see the notes after them.", "values": {"electronic_permittivity": 5.14, "refractive_index": 2.27, "principal_refractive_indices": [2.24, 2.265, 2.299], "birefringence": 0.059, "reflectance_below_the_gap": 0.151, "electronic_polarisability_Å3_per_formula_unit": 17.9, "electronic_permittivity_tensor": [[5.2, 0, 0.13], [0, 5.13, 0], [0.13, 0, 5.11]], "born_charges_e": [{"site": "Sr", "mean": 2.57, "tensor": [[2.52, 0, 0], [0, 2.59, 0], [-0.04, 0, 2.6]]}, {"site": "Hf", "mean": 6.55, "tensor": [[6.46, 0, -0.48], [0, 6.51, 0], [0.63, 0, 6.67]]}, {"site": "Ir", "mean": 4.01, "tensor": [[4.11, 0, 0.21], [0, 3.79, 0], [-0.03, 0, 4.13]]}, {"site": "O1", "mean": -2.65, "tensor": [[-3.6, 0, -1.38], [0, -1.45, 0], [-1.44, 0, -2.9]]}, {"site": "O2", "mean": -2.6, "tensor": [[-2.1, 0.87, 0.76], [0.8, -3.14, -1.34], [0.59, -1.24, -2.55]]}]}, "structure": {"cell": {"a": 9.818, "b": 5.661, "c": 5.719, "beta": 125.49}, "sites": [["Sr", "4i", 0.2487, 0, 0.745], ["Hf", "2a", 0, 0, 0], ["Ir", "2d", 0, 0.5, 0.5], ["O", "4i", 0.2539, 0, 0.1982], ["O", "8j", 0.0294, 0.2536, 0.2825]], "relaxed_in": "r²SCAN", "starting_structure": "a calculated one, made by putting other elements into a structure from the Materials Project or the Crystallography Open Database and relaxing it with the learned potential PET-OMat"}, "ground_state": {"method": "r²SCAN", "program": "dft", "energy_above_hull_meV_per_atom": 5, "magnetic_order": "ferromagnetic"}, "notes_on_the_results": {"notes": ["The crystal has no gap in r²SCAN, and a separate run found one of 0.23 eV in HSE06. That gap is without spin–orbit coupling, which could narrow or close it.", "Where the gap without exact exchange is narrow or closed, as it is here, HSE06's electronic permittivity can be far off.", "The remaining notes are on the crystal's structure and ground state.", "Spin–orbit coupling takes the ground state's largest spin moment from 0.46 to 0.24 μB."]}, "run_times": {"this_property": ["HSE06 single point (10 atoms, 4×4×4 k-mesh, spin-polarised): 60 s on 16 vCPUs (Intel Xeon).", "HSE06 DFPT permittivity and Born charges with their ground state (10 atoms, 4×4×4 k-mesh, further k-points of its own for the field's response, spin-polarised): 6.9 min on 32 vCPUs (Intel Xeon).", "Together these used 3.9 vCPU-hours."]}}